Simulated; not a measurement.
{"formula": "RbBeCl3", "space_group": "Cmc2_1", "property": "orbital make-up of the electronic states", "method": {"name": "r²SCAN+rVV10, with Löwdin's projections of the states", "program": "our DFT code", "known_error": "In our tests on 61 crystals, our DFT code and VASP agreed within 0.05 eV on a centre and 1 point on a share nine times in ten, but another choice of orbitals often changes a share by 10 to 60% of itself, and typically moves a centre by 0.1 eV, or by 0.3 for an early metal's d and 0.7 for a metal's p."}, "notes": ["Our DFT code projects the states on free atoms' orbitals, made orthogonal by Löwdin's method, and our own script averages over energy, so counts and shares are approximate.", "A shell's centre is the mean energy of the middle 80% of its filled states, over all its element's atoms, and its marks are the means around their 10% and 90% points. Its count includes its share of the bonds, so a formally empty shell has one too.", "Energies are from the valence-band top, and states are counted down to −17 eV. A shell may have gaps between its marks, so its centre is a mean and needn't be a level. Weight in a distant band can pull a mark far out, and the centre too.", "The shares of the highest filled and the lowest empty state are means over any states that are degenerate with them. Those within 0.3 eV can differ, since a flatter band nearby can outweigh that state.", "These states are calculated without spin–orbit coupling, which would split Rb 4p.", "The remaining notes are on the crystal's structure and ground state.", "The gap of a halide in r²SCAN+rVV10 is typically 25 to 35% too narrow, by our tests."], "caution": "Some of these results are doubtful; see the notes after them.", "structure": {"cell": {"a": 6.861, "b": 12.786, "c": 5.731}, "sites": [["Rb", "4a", 0, 0.1321, 0], ["Be", "4a", 0, 0.4259, 0.0963], ["Cl", "4a", 0, 0.4238, 0.4668], ["Cl", "8b", 0.2471, 0.3573, 0.0033]], "relaxed_in": "r²SCAN+rVV10", "starting_structure": "a calculated one from the Alexandria database"}, "values": {"filled_shells": {"Rb 4p": {"electrons_per_atom": 6.0, "centre_eV": -8.48, "lower_mark_eV": -8.6, "upper_mark_eV": -8.4}, "Cl 3p": {"electrons_per_atom": 5.5, "centre_eV": -1.41, "lower_mark_eV": -3.4, "upper_mark_eV": -0.3}}, "shares_within_0.3_eV_of_the_valence_band_top_percent": {"Cl 3p": 99, "the rest": 1}, "shares_within_0.3_eV_of_the_conduction_band_bottom_percent": {"Cl 3p": 2, "the rest": 98}, "shares_of_the_highest_filled_state_percent": {"Cl 3p": 100}, "shares_of_the_lowest_empty_state_percent": {"the rest": 100}}, "ground_state": {"method": "r²SCAN+rVV10", "program": "our DFT code", "energy_above_hull_meV_per_atom": 11, "magnetic_order": "none"}, "notes_on_the_results": {"notes": ["The highest energy at which Rb 4p holds most of the states is −8.40 eV, and the next band begins 4.05 eV above that.", "The rest of the states lies in shells that aren't named, such as most elements' outer s, or in no orbital, as between the atoms. At the conduction-band bottom it is so large that the named shells are a poor description. Most metals' empty p shells aren't projected on, so their neighbours' counts and shares take in part of that weight.", "The remaining notes are on the crystal's structure and ground state.", "The crystal lies 11 meV per atom above another structure of this formula, one from OQMD in space group C2/m."]}, "run_times": {"this_property": ["Our DFT code, r²SCAN+rVV10 single point with density of states (10 atoms, 80 k-points, 810-point k-mesh for the density of states): 33 s on 16 vCPUs (Intel Xeon)."]}}